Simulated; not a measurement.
{"formula": "HfFeRuGa", "space_group": "I-4m2", "property": "Bader charges", "method": {"name": "r²SCAN, with Bader's analysis of the density", "program": "our DFT code", "known_error": "In our tests on over 100 crystals, our DFT code's and VASP's mean charges of an element differed by 0.01 e in the median, and by about 0.3 e at most, in perchlorates, where our DFT code's match a calculation with all the electrons."}, "notes": ["A Bader charge is not an oxidation state: in a salt it's usually smaller, and in an alloy it also counts how the atoms share the space.", "Our own script averages the atoms' charges, and gives any maximum of the density on a bond between two like atoms of a non-metal or metalloid to those atoms.", "Electrons between the atoms, as in an electride, count as an atom's unless the density has a maximum there.", "The values leave out spin–orbit coupling.", "The remaining notes are on the crystal's structure and ground state.", "r²SCAN puts the magnetic metals Cr, Fe and Co too low in energy beside many of their compounds, so one that has been made can seem unstable, most of all where that element is among its competing phases.", "r²SCAN can give a metal moments that are too large, or that the real one lacks, and can choose the wrong order."], "values": {"mean_charges_e": {"Hf": 1.46, "Fe": -0.28, "Ru": -1.22, "Ga": 0.05}, "mean_basin_volumes_Å3": {"Hf": 12.7, "Fe": 13.6, "Ru": 19.0, "Ga": 13.6}}, "structure": {"cell": {"a": 4.291, "c": 6.39}, "sites": [["Hf", "2a", 0, 0, 0], ["Fe", "2c", 0, 0.5, 0.25], ["Ru", "2d", 0, 0.5, 0.75], ["Ga", "2b", 0, 0, 0.5]], "relaxed_in": "r²SCAN", "starting_structure": "a calculated one from the Open Quantum Materials Database"}, "ground_state": {"method": "r²SCAN", "program": "our DFT code", "energy_above_hull_meV_per_atom": 169, "magnetic_order": "antiferromagnetic"}, "notes_on_the_results": {"notes": ["The remaining notes are on the crystal's structure and ground state.", "The crystal's relaxation began in space group F-43m with 4 atoms in the primitive cell, and didn't keep that symmetry."]}, "run_times": {"this_property": ["Our DFT code, r²SCAN single point with Bader charges (16 atoms, 1,024 k-points, spin-polarised): 5.2 min on 16 vCPUs (AMD EPYC)."]}}